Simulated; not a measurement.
{"formula": "Hg2ReF6", "space_group": "Cmmm", "property": "band gap", "method": {"name": "HSE06, without phonons or spin–orbit coupling", "program": "dft", "known_error": "In our tests HSE06 left no gap in two magnets that are measured to have one of about 1 eV or more."}, "notes": ["The calculation keeps the crystal's symmetry, so it could miss a gap that needs orbitals or charges to order, or atoms to pair.", "Spin–orbit coupling, which is left out, can open a gap in a partly filled 4d or 5d shell.", "The remaining notes are on the crystal's structure and ground state.", "Without a U, r²SCAN+rVV10 can turn an insulating oxide or halide with moments into a metal.", "The magnetic orders were compared without spin–orbit coupling, which is strong on Re, and can change which is lowest.", "r²SCAN+rVV10 can give a metal moments that are too large, or that the real one lacks, and can choose the wrong order."], "caution": "The crystal's structure or ground state is in some doubt; see the notes after the results.", "structure": {"cell": {"a": 5.326, "b": 9.367, "c": 5.797}, "sites": [["Hg", "4i", 0, 0.2211, 0], ["Re", "2c", 0.5, 0, 0.5], ["F", "4j", 0, 0.2987, 0.5], ["F", "8o", 0.2489, 0, 0.2681]], "relaxed_in": "r²SCAN+rVV10", "starting_structure": "a guess, made by putting other elements into another crystal's structure, and relaxing or resizing it with learned potentials"}, "values": {"band_gap_eV": 0.0}, "ground_state": {"method": "r²SCAN+rVV10", "program": "dft", "energy_above_hull_meV_per_atom": 8, "band_gap_eV": 0.0, "band_gap_with_spin_orbit_eV": 0.0, "magnetic_order": "antiferromagnetic", "kind_of_order_is_decided_in_this_method": false}, "notes_on_the_results": {"notes": ["The valence and conduction bands overlap, by at least 0.03 eV.", "The remaining notes are on the crystal's structure and ground state.", "The crystal lies 8 meV per atom above another structure of this formula, one from our own calculations in space group C2/m.", "The magnetic order is undecided, since the lowest states are too close to rank with confidence.", "In its magnetic order, a distortion strains the crystal by up to 0.9% and shifts atoms by up to 0.01 Å, which is averaged out in the structure that is given."]}, "run_times": {"this_property": ["HSE06 single point with band energies (18 atoms, 75 k-points, bands at 13 k-points, spin-polarised): 2.9 min on 16 vCPUs (Intel Xeon).", "HSE06 single point with band energies (18 atoms, 75 k-points, bands at 13 k-points, spin-polarised): 73 s on 32 vCPUs (Intel Xeon).", "PBEsol+U single point, 4 runs (18 atoms, 12 k-points, spin-polarised): 7 to 10 s each on 4 vCPUs (Intel Xeon), summing to 35 s.", "PBEsol+U search for the lowest filling of the orbitals (18 atoms, 12 k-points, spin-polarised, light settings): 2.1 min on 4 vCPUs (Intel Xeon).", "PBEsol+U single point (18 atoms, 12 k-points, spin-polarised): 19 s on 4 vCPUs (Intel Xeon).", "Together these used 97 vCPU-minutes."]}}